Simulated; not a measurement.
{"material": "amorphous SiO₂/largely crystalline HfO₂ with an oxide layer of 50% Hg and 50% La", "family": "dipole layers between amorphous silica and largely crystalline hafnia", "design": {"dopant": "La", "codopant": "Hg", "share": 50}, "added_cations_1e14_per_cm2": {"Hg": 3.63, "La": 3.63}, "method": "Learned potentials made this structure. NEP89 quenched the two films, and PET-MAD relaxed them, and then, with every mass set to 25 u, melted the middle of the stack at 5000 K, held it at 3200 K for 4.5 ps, cooled it to 1400 K in 9 ps and then to 100 K, and relaxed it. r²SCAN at 500 eV (PAW, Γ point, dipole correction) then relaxed it for up to 12 steps, towards 0.12 eV/Å. Atoms tagged 0 stayed where the potentials put them, and those tagged 2 moved as one body. The undoped stacks' and crystalline oxides' values were calculated beforehand in the DFT code, with the same PAW files. A threshold shift is the vacuum step of a blank, which is the same stack with a layer of HfO₂, less this stack's.", "check_against_measurements": "This method missed its check: for six elements, differences between mean shifts were 0.32 V off, where 0.25 was allowed and predicting no change gives 0.44. That supports a large change's direction, and not its size. The other quantities are unchecked. No measured shift was compared for Hg.", "limits": "There is no silicon channel, gate metal or fixed charge, and the layer was put at the interface by hand. The potentials have no explicit long-range electrostatics. PET-MAD's energies favour large dipoles more than r²SCAN's do, so it probably exaggerates differences between layers. The slab's free faces can set its gap. The melt's height is fixed by an assumed volume for each oxide, which the added thickness mostly repeats.", "note": "This is one small glass. Its step scatters from glass to glass by 0.6 to 1.2 V, depending on the layer, so only the mean of many is a prediction. A state's shares are as the DFT code divides it among the atoms, and another division would give other shares.", "zero_of_the_shifts": "The blank only adds HfO₂ to HfO₂, which should shift nothing, yet its vacuum step lies 0.26 ± 0.05 V from that of the stack with no layer, for an unknown cause. So the zero of these shifts is unsure by about that much, and those from the blank were mostly more negative than the measured ones.", "left_out_of_the_mean_because": "the gap was under 0.2 eV", "r2SCAN": {"vacuum_step_hafnia_less_silica_eV": -0.486, "slab_gap_eV": 0.02, "highest_filled_state_shares": {"O": 0.62, "Si": 0.01, "Hf": 0.03, "Hg": 0.33, "La": 0.0}, "lowest_empty_state_shares": {"O": 0.59, "Si": 0.01, "Hf": 0.02, "Hg": 0.37, "La": 0.0}, "threshold_shift_V": -0.541, "largest_force_left_eV_per_angstrom": 0.17, "dopants": {"Hg": {"effective_coordination_number": 2.54, "oxygen_bond_angstrom": 2.136, "share_of_its_oxygens_on_Si": 0.3, "share_of_its_oxygens_on_Hf": 0.6}, "La": {"effective_coordination_number": 5.26, "oxygen_bond_angstrom": 2.43, "share_of_its_oxygens_on_Si": 0.45, "share_of_its_oxygens_on_Hf": 0.64}}, "Si_O_Si_bridges": 44, "oxygens_on_one_Si": 9, "O_O_bonds": 0}, "structure_from_the_learned_potentials": {"cell_angstrom": [10.5, 10.5, 29.0], "elements": "O Si O Si O O O O O O Si O Si O O O O Si O Si O O O Si O O Si O O O O Si Si Si O O Si O Si O O O O O O O Si Si Si O Si O Si Si O Si O O O O Si O Si Si O O O O O O Si O O Hf O O O O O O O Hf O O Hf O O Hf Hf Hf Hf O O O O O Hf O O O O O Hf O Hf Hf Hf O Hf O Hf Hf O O O Hf O Hf Hf O O O O Hf O O O O O O Hf O O Hf O O Hf O O Hf Hf O O O O O O O O O Hg Hg La O O O Hg O La Hg La La", "tags": "100011000101101101011011100110011111000111001110001001111000010000000100112112122211122211122211212112212121122112112112212212222112221121122211111111111111111111", "positions_angstrom": [[1.57, 4.087, 9.072], [8.499, 0.38, 6.328], [6.005, 5.307, 7.921], [9.253, 5.872, 6.863], [8.42, 2.33, 11.643], [6.843, 3.576, 9.884], [2.183, 1.842, 8.109], [8.112, 10.235, 7.772], [0.698, 2.908, 6.189], [6.131, 9.064, 9.366], [9.8, 2.844, 7.036], [8.79, 5.976, 10.509], [1.077, 2.504, 9.092], [5.594, 0.103, 7.302], [2.296, 4.826, 11.419], [0.041, 1.4, 12.836], [1.512, 9.627, 7.778], [7.398, 9.724, 10.844], [10.091, 1.973, 8.372], [9.252, 7.301, 9.727], [4.281, 3.95, 9.599], [7.318, 10.379, 5.316], [7.07, 0.603, 9.894], [2.866, 4.766, 9.873], [8.685, 10.256, 11.838], [7.854, 5.862, 6.031], [1.434, 7.113, 6.014], [0.934, 10.155, 11.008], [2.67, 8.655, 9.769], [1.994, 0.681, 5.749], [9.397, 4.352, 7.402], [1.422, 8.635, 10.853], [1.267, 1.009, 11.816], [1.204, 4.773, 12.634], [8.533, 6.716, 13.082], [6.353, 9.446, 12.065], [5.011, 2.874, 6.114], [5.503, 6.865, 5.813], [4.252, 7.87, 5.821], [8.331, 8.522, 10.183], [2.254, 7.798, 15.145], [1.236, 2.109, 10.626], [9.069, 6.907, 8.127], [4.816, 9.271, 5.105], [0.286, 7.688, 10.183], [3.299, 6.238, 9.402], [7.02, 3.147, 11.479], [2.5, 8.381, 8.169], [2.096, 2.129, 6.505], [8.59, 2.023, 6.306], [1.317, 7.76, 13.82], [5.71, 4.23, 5.532], [5.738, 3.947, 8.797], [8.731, 5.5, 12.075], [7.406, 4.56, 12.212], [8.935, 1.162, 12.608], [10.14, 4.643, 12.243], [1.685, 7.072, 7.634], [0.053, 6.23, 5.896], [9.991, 10.393, 6.022], [1.025, 9.971, 6.248], [5.81, 2.351, 12.145], [6.66, 10.376, 8.484], [6.28, 5.552, 6.32], [3.852, 8.416, 7.288], [5.303, 1.534, 5.232], [3.381, 3.003, 6.079], [5.571, 2.79, 7.658], [1.128, 8.597, 5.419], [2.51, 1.04, 12.82], [5.718, 0.02, 5.679], [2.946, 6.941, 5.328], [1.618, 7.722, 19.197], [4.868, 4.417, 17.882], [6.422, 9.239, 22.075], [6.607, 8.36, 18.871], [4.708, 5.186, 20.13], [6.42, 3.992, 22.076], [6.47, 3.345, 18.91], [8.173, 3.666, 23.887], [8.172, 8.918, 23.888], [4.67, 5.107, 22.37], [1.417, 2.09, 19.176], [1.134, 5.257, 20.199], [2.953, 6.298, 19.657], [9.921, 9.24, 22.072], [1.179, 1.224, 23.835], [8.171, 10.355, 22.362], [1.624, 1.945, 14.821], [4.63, 0.837, 16.864], [8.032, 9.624, 18.447], [9.924, 1.266, 21.881], [4.673, 1.224, 23.834], [2.919, 3.993, 22.077], [1.313, 3.329, 16.384], [2.722, 4.792, 18.19], [4.673, 10.354, 22.363], [3.366, 9.949, 17.739], [1.17, 3.664, 23.895], [10.006, 5.345, 18.051], [8.435, 9.572, 16.228], [6.422, 6.516, 21.885], [2.921, 7.77, 23.466], [1.189, 10.246, 20.258], [2.921, 2.517, 23.462], [8.179, 4.166, 18.257], [9.922, 2.52, 23.463], [4.259, 2.466, 17.776], [10.058, 6.618, 19.62], [1.167, 8.917, 23.889], [1.171, 5.105, 22.369], [7.88, 1.156, 16.07], [6.625, 0.477, 17.646], [2.924, 1.27, 21.874], [8.359, 0.034, 20.22], [3.009, 9.433, 19.618], [4.667, 3.664, 23.89], [10.212, 1.164, 19.728], [0.97, 3.742, 18.36], [9.925, 3.989, 22.076], [8.164, 1.227, 23.832], [9.629, 0.475, 17.97], [1.178, 6.477, 23.838], [1.17, 10.356, 22.361], [1.729, 3.704, 13.724], [2.926, 6.52, 21.882], [2.92, 9.245, 22.08], [9.921, 6.516, 21.885], [8.173, 6.476, 23.84], [8.279, 3.007, 16.661], [6.159, 6.678, 19.657], [6.42, 1.267, 21.876], [4.673, 8.914, 23.888], [6.422, 7.768, 23.467], [0.365, 0.701, 15.529], [4.522, 4.642, 15.97], [9.922, 7.772, 23.464], [5.665, 8.959, 14.874], [4.573, 0.002, 20.277], [6.42, 2.519, 23.46], [8.173, 5.106, 22.367], [4.672, 6.474, 23.844], [1.918, 8.221, 12.341], [9.476, 8.176, 18.574], [5.999, 1.316, 15.362], [1.268, 6.125, 13.563], [3.357, 1.15, 15.311], [10.451, 8.488, 14.265], [4.323, 6.601, 17.907], [6.66, 5.585, 17.966], [5.021, 7.859, 16.421], [5.719, 1.663, 19.753], [4.968, 0.629, 13.363], [8.185, 5.748, 20.1], [8.245, 0.946, 14.044], [9.546, 3.059, 19.275], [5.216, 6.68, 12.51], [4.225, 7.851, 20.081], [0.409, 9.314, 16.595], [5.004, 7.375, 9.716], [2.528, 5.351, 15.689], [7.99, 8.726, 13.971]]}, "structure_after_r2SCAN": {"cell_angstrom": [10.5, 10.5, 29.0], "elements": "O Si O Si O O O O O O Si O Si O O O O Si O Si O O O Si O O Si O O O O Si Si Si O O Si O Si O O O O O O O Si Si Si O Si O Si Si O Si O O O O Si O Si Si O O O O O O Si O O Hf O O O O O O O Hf O O Hf O O Hf Hf Hf Hf O O O O O Hf O O O O O Hf O Hf Hf Hf O Hf O Hf Hf O O O Hf O Hf Hf O O O O Hf O O O O O O Hf O O Hf O O Hf O O Hf Hf O O O O O O O O O Hg Hg La O O O Hg O La Hg La La", "tags": "100011000101101101011011100110011111000111001110001001111000010000000100112112122211122211122211212112212121122112112112212212222112221121122211111111111111111111", "positions_angstrom": [[1.565, 4.074, 9.071], [8.499, 0.38, 6.328], [6.005, 5.307, 7.921], [9.253, 5.872, 6.863], [8.428, 2.285, 11.586], [6.882, 3.595, 9.846], [2.183, 1.842, 8.109], [8.112, 10.235, 7.772], [0.698, 2.908, 6.189], [6.195, 9.028, 9.344], [9.8, 2.844, 7.036], [8.908, 5.827, 10.436], [1.073, 2.492, 9.079], [5.594, 0.103, 7.302], [2.384, 4.805, 11.381], [0.088, 1.329, 12.755], [1.512, 9.627, 7.778], [7.418, 9.654, 10.765], [10.091, 1.973, 8.372], [9.294, 7.208, 9.724], [4.298, 3.927, 9.596], [7.318, 10.379, 5.316], [7.067, 0.582, 9.895], [2.886, 4.735, 9.833], [8.706, 10.219, 11.74], [7.854, 5.862, 6.031], [1.434, 7.113, 6.014], [0.928, 10.017, 11.026], [2.716, 8.631, 9.758], [1.994, 0.681, 5.749], [9.397, 4.352, 7.402], [1.473, 8.525, 10.831], [1.3, 0.904, 11.742], [1.286, 4.614, 12.564], [8.791, 6.607, 12.989], [6.364, 9.412, 11.995], [5.011, 2.874, 6.114], [5.503, 6.865, 5.813], [4.252, 7.87, 5.821], [8.329, 8.371, 10.253], [2.466, 7.597, 15.018], [1.284, 2.019, 10.582], [9.069, 6.907, 8.127], [4.816, 9.271, 5.105], [0.33, 7.599, 10.163], [3.32, 6.208, 9.333], [7.068, 3.165, 11.429], [2.5, 8.381, 8.169], [2.096, 2.129, 6.505], [8.59, 2.023, 6.306], [1.483, 7.56, 13.737], [5.71, 4.23, 5.532], [5.738, 3.947, 8.797], [8.874, 5.371, 12.005], [7.491, 4.536, 12.195], [8.979, 1.118, 12.521], [10.238, 4.45, 12.143], [1.685, 7.072, 7.634], [0.053, 6.23, 5.896], [9.991, 10.393, 6.022], [1.025, 9.971, 6.248], [5.802, 2.444, 12.064], [6.66, 10.376, 8.484], [6.28, 5.552, 6.32], [3.852, 8.416, 7.288], [5.303, 1.534, 5.232], [3.381, 3.003, 6.079], [5.571, 2.79, 7.658], [1.128, 8.597, 5.419], [2.571, 0.89, 12.707], [5.718, 0.02, 5.679], [2.946, 6.941, 5.328], [1.762, 7.38, 18.902], [5.012, 4.023, 17.66], [6.591, 8.919, 21.738], [6.714, 7.931, 18.36], [4.896, 4.907, 19.802], [6.589, 3.672, 21.739], [6.666, 3.067, 18.765], [8.342, 3.346, 23.55], [8.341, 8.598, 23.551], [4.839, 4.787, 22.033], [1.468, 1.646, 18.676], [1.274, 4.933, 19.874], [3.11, 5.937, 19.338], [10.09, 8.92, 21.734], [1.348, 0.904, 23.498], [8.34, 10.035, 22.025], [1.695, 1.75, 14.686], [4.705, 0.446, 16.695], [8.127, 9.249, 18.148], [10.093, 0.946, 21.544], [4.842, 0.904, 23.497], [3.087, 3.673, 21.74], [1.367, 3.139, 16.169], [2.921, 4.286, 18.031], [4.841, 10.034, 22.026], [3.383, 9.561, 17.429], [1.338, 3.344, 23.558], [10.148, 5.075, 17.768], [8.486, 9.267, 16.005], [6.59, 6.196, 21.548], [3.09, 7.45, 23.129], [1.302, 9.907, 19.902], [3.089, 2.197, 23.125], [8.342, 3.935, 18.023], [10.09, 2.2, 23.126], [4.488, 2.022, 17.786], [10.258, 6.366, 19.318], [1.336, 8.597, 23.552], [1.34, 4.785, 22.032], [8.042, 0.89, 15.986], [6.703, 0.183, 17.509], [3.092, 0.95, 21.537], [8.501, -0.358, 19.915], [3.121, 9.075, 19.338], [4.836, 3.344, 23.553], [10.284, 0.848, 19.408], [1.075, 3.429, 18.163], [10.093, 3.669, 21.739], [8.333, 0.907, 23.495], [9.532, 0.313, 17.627], [1.346, 6.157, 23.501], [1.339, 10.036, 22.024], [1.854, 3.505, 13.573], [3.095, 6.2, 21.545], [3.088, 8.925, 21.743], [10.09, 6.196, 21.548], [8.342, 6.156, 23.503], [8.338, 2.786, 16.435], [6.367, 6.367, 19.422], [6.588, 0.947, 21.539], [4.841, 8.594, 23.551], [6.591, 7.448, 23.13], [0.449, 0.493, 15.372], [4.624, 4.042, 15.756], [10.09, 7.452, 23.127], [5.833, 8.228, 14.427], [4.75, -0.363, 19.916], [6.588, 2.199, 23.123], [8.342, 4.786, 22.03], [4.84, 6.154, 23.507], [2.073, 8.025, 12.257], [9.699, 7.938, 18.256], [6.08, 0.727, 15.193], [1.317, 5.942, 13.522], [3.446, 0.986, 15.211], [10.67, 8.365, 14.175], [4.16, 6.158, 17.408], [6.71, 5.253, 17.698], [5.134, 7.348, 16.097], [5.864, 1.352, 19.51], [5.002, 0.71, 13.181], [8.348, 5.493, 19.765], [8.342, 0.881, 13.965], [9.669, 2.776, 19.048], [5.289, 7.27, 12.516], [4.402, 7.496, 19.661], [0.683, 9.114, 16.464], [5.032, 7.323, 9.674], [2.69, 5.054, 15.562], [8.28, 8.618, 13.804]]}, "run_times": ["melt and quench of 2 cells with the learned potential PET-MAD, 64 runs (162 atoms): 2,483 to 5,645 s each on 4 vCPUs (AMD EPYC, Intel Xeon).", "r²SCAN relaxation, 117 runs (162 atoms): 129 to 1,489 s each on 16 vCPUs (AMD EPYC, Intel Xeon).", "HSE06 single point, 3 runs (162 atoms): 426 to 849 s each on 16 vCPUs (AMD EPYC, Intel Xeon)."]}